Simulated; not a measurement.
{"formula": "MgCu14Ga", "space_group": "Amm2", "property": "relaxed structure and formation energy", "method": {"name": "r²SCAN", "program": "dft", "known_error": "On alloys and other crystals with few anions or none in our tests, it missed measured formation enthalpies by 0.05 eV per atom and volumes by 1.5% on average. Its competing phases and elements may have used any of our builds. Put on one zero, their energies agreed within 0.13 meV per atom in nine of ten, but about one magnetic run in fifty ended in another state."}, "notes": ["A learned potential took the relaxation's first steps, and DFT finished it. No distortion of lower symmetry was looked for, except any that an order of spins or orbitals brings, so the crystal may be unstable against one.", "The hull is built from a list of measured and predicted phases of these elements, in the same method. Most of those were relaxed by a learned potential and then loosely by DFT, which in a few left the potential's cell as it was.", "In our tests the cohesive energies of 22 transition metals missed by 0.4 eV per atom on average, and a compound carries its elements' errors in proportion.", "The states at the Fermi level are averaged over about 0.1 eV.", "A label such as Cu1 counts that element's sites, in the structure's order.", "The formation energy is relative to hcp Mg, fcc Cu and α-Ga.", "Our list of phases has no other structure of this formula, so none was compared."], "structure": {"cell": {"a": 8.362, "b": 5.226, "c": 8.78}, "sites": [["Mg", "2a", 0, 0, 0], ["Cu", "2b", 0.5, 0, 0.1559], ["Cu", "2b", 0.5, 0, 0.655], ["Cu", "4c", 0.2493, 0, 0.3257], ["Cu", "4c", 0.2573, 0, 0.8254], ["Cu", "4d", 0, 0.2479, 0.7489], ["Cu", "4e", 0.5, 0.2478, 0.405], ["Cu", "8f", 0.2572, 0.2486, 0.578], ["Ga", "2a", 0, 0, 0.5012]], "relaxed_in": "r²SCAN", "before_relaxation": {"source": "a calculated one from the Alexandria database", "space_group": "Amm2", "cell": {"a": 8.482, "b": 5.318, "c": 8.864}, "sites": [["Mg", "2a", 0, 0, 0], ["Cu", "2b", 0.5, 0, 0.1507], ["Cu", "2b", 0.5, 0, 0.651], ["Cu", "4c", 0.2501, 0, 0.3211], ["Cu", "4c", 0.2572, 0, 0.8222], ["Cu", "4d", 0, 0.2468, 0.7481], ["Cu", "4e", 0.5, 0.2471, 0.4002], ["Cu", "8f", 0.2578, 0.2477, 0.5739], ["Ga", "2a", 0, 0, 0.4996]]}}, "values": {"formation_energy_eV_per_atom": -0.005, "energy_above_hull_meV_per_atom": 53, "cohesive_energy_eV_per_atom": 3.7, "band_gap_eV": 0.0, "states_at_fermi_level_per_eV_per_atom": 0.32, "unenhanced_sommerfeld_coefficient_mJ_per_K2_per_mol_of_atoms": 0.76, "density_g_per_cm3": 8.51, "volume_Å3_per_atom": 11.99, "magnetic_order": "none", "dimensions_of_bonding": 3, "is_polar": true, "nearest_neighbours_Å": {"Cu–Cu": 2.5, "Cu–Ga": 2.53, "Mg–Cu": 2.55}, "neighbours": {"Mg": "10 Cu at 2.55 to 2.64 Å and 2 Ga at 2.61 Å [anticuboctahedron]", "Cu1, Cu2 and Cu6": "12 Cu at 2.50 to 2.64 Å [anticuboctahedron]", "Cu3": "11 Cu at 2.54 to 2.61 Å and 1 Ga at 2.59 Å [cuboctahedron]", "Cu4": "11 Cu at 2.52 to 2.61 Å and 1 Mg at 2.64 Å [cuboctahedron]", "Cu5": "2 Ga at 2.53 and 2.58 Å, 2 Mg at 2.55 and 2.56 Å and 8 Cu at 2.56 to 2.63 Å [anticuboctahedron]", "Cu7": "10 Cu at 2.50 to 2.63 Å, 1 Ga at 2.60 Å and 1 Mg at 2.61 Å [cuboctahedron]", "Ga": "10 Cu at 2.53 to 2.60 Å and 2 Mg at 2.61 Å [anticuboctahedron]"}, "lowest_mixture_of_other_formulas": [{"formula": "Cu", "share_of_atoms": 0.625}, {"formula": "Cu5Ga", "space_group": "P-62m", "share_of_atoms": 0.188, "formation_energy_eV_per_atom": -0.075, "structure_is_by_analogy": true}, {"formula": "Mg2Cu3Ga", "space_group": "P6_3/mmc", "share_of_atoms": 0.188, "formation_energy_eV_per_atom": -0.238, "structure_is_from": "Alexandria"}], "energy_above_that_mixture_meV_per_atom": 53}, "notes_on_the_results": {"notes": ["No lower state came from starting with parallel spins."]}, "run_times": {"relaxation_and_ground_state": ["The learned potential PET-MAD, first guess at the structure, which DFT may not use (16 atoms): 23 s on 4 vCPUs (Intel Xeon).", "r²SCAN single point, 2 runs (16 atoms): 41 s (180 k-points, light settings) and 66 s (48 k-points, spin-polarised) on 4 vCPUs (Intel Xeon).", "r²SCAN single point, 3 runs (16 atoms): from 21 s (180 k-points, spin-polarised, light settings) to 44 s (1,080 k-points) on 16 vCPUs (Intel Xeon), summing to 92 s.", "r²SCAN relaxation, 2 runs (16 atoms): 26 s (180 k-points, 6 steps) and 2.0 min (1,080 k-points, 4 steps) on 16 vCPUs (Intel Xeon).", "r²SCAN single point with band energies (16 atoms, 256 k-points, bands at 193 k-points): 84 s on 16 vCPUs (Intel Xeon).", "Together these used 95 vCPU-minutes."]}}